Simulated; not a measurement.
{"formula": "AgCd2GaSe4", "space_group": "Pmn2_1", "property": "second-order optical susceptibility", "method": {"name": "r²SCAN perturbation theory to third order, for the electrons at low frequency with the ions held, on the structure from r²SCAN+rVV10", "program": "The DFT code, with our own scripts for the figures over directions", "known_error": "In our tests on CdTe, ZnGeP₂, GaAs and ZnO, whose gaps in r²SCAN are under 1.5 eV, the largest entries were 1.2, 1.2, 1.35 and 3.2 times those measured with infrared light (ZnO's by Zu et al., arXiv:2304.14532), and a smaller entry was far rougher."}, "notes": ["The response has local fields but no excitons, and keeps r²SCAN's own gap, which is about 1.0 eV on its k-mesh, though a mesh can miss the band edges.", "d is half of χ⁽²⁾, in Voigt's notation with x, y and z along a, b and c. Symmetry, and Kleinman's at low frequency, gives the entries that aren't listed, and all change sign in the inverted crystal.", "A powder's d is Kurtz and Perry's root mean square over orientations, which ignores phase matching. The largest d is a size, without its sign.", "The remaining notes are on the crystal's structure and ground state.", "r²SCAN+rVV10 puts Cu's and Ag's filled d levels too high, so such a compound's gap is typically 0.6 to 1.1 eV too narrow, and can close."], "values": {"powder_d_pm_per_V": 17.6, "largest_d_with_pump_and_harmonic_polarised_alike_pm_per_V": 34.6, "light_polarised_for_that_d": "along c", "d_pm_per_V": {"d33": -34.6, "d32": 15.3, "d31": 15.2}, "refractive_indices_for_light_polarised": {"along a": 2.612, "along b": 2.611, "along c": 2.633}, "miller_ratio_pm_per_V": 0.088}, "structure": {"cell": {"a": 8.481, "b": 7.217, "c": 6.912}, "sites": [["Ag", "2a", 0, 0.1579, 0], ["Cd", "4b", 0.2466, 0.3252, 0.495], ["Ga", "2a", 0, 0.8228, 0.4997], ["Se", "2a", 0, 0.1367, 0.6183], ["Se", "2a", 0, 0.822, 0.1513], ["Se", "4b", 0.2369, 0.6744, 0.6128]], "relaxed_in": "r²SCAN+rVV10", "starting_structure": "a calculated one from the Open Quantum Materials Database"}, "ground_state": {"method": "r²SCAN+rVV10", "program": "dft", "energy_above_hull_meV_per_atom": 2, "magnetic_order": "none"}, "notes_on_the_results": {"notes": ["Miller's ratio is the powder's d over the cube of the mean linear susceptibility. The run bounds its own numerical error at 0.01 pm/V in an entry of d."]}, "run_times": {"this_property": ["r²SCAN DFPT Raman tensors and χ⁽²⁾ with their ground state (16 atoms, 48 k-points, 180-point k-mesh for the density and further k-points of its own for the field's response): 43 min on 16 vCPUs (Intel Xeon)."]}}